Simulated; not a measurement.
{"formula": "V2Mo8Al", "space_group": "C2/m", "property": "electric field gradients and quadrupole couplings", "method": {"name": "r²SCAN", "program": "dft", "known_error": "In our tests on 74 crystals, 83 quadrupole couplings of various elements lay typically 10% from the measured ones, and within 25% four times in five, though small ones can be far off."}, "notes": ["The gradients are for atoms at rest. Vzz is the tensor's principal value of largest size. A coupling is the size of eQVzz/h, for the isotope's tabulated quadrupole moment Q (Stone, IAEA, INDC(NDS)-0833, 2021). A site's number counts its element's sites in the structure's order."], "caution": "Some of these results are doubtful; see the notes after them.", "values": {"sites": {"V": {"Vzz_1e21_V_per_m2": -1.78, "asymmetry": 0.49, "isotope": "51V", "quadrupole_coupling_size_MHz": 2.23, "highest_NQR_line_MHz": 0.467}, "Mo1": {"Vzz_1e21_V_per_m2": -0.74, "asymmetry": 0.94, "isotope": "95Mo", "quadrupole_coupling_size_MHz": 0.393, "highest_NQR_line_MHz": 0.105}, "Mo2": {"Vzz_1e21_V_per_m2": 1.45, "asymmetry": 0.64, "isotope": "95Mo", "quadrupole_coupling_size_MHz": 0.77, "highest_NQR_line_MHz": 0.216}, "Mo3": {"Vzz_1e21_V_per_m2": -2.03, "asymmetry": 0.55, "isotope": "95Mo", "quadrupole_coupling_size_MHz": 1.08, "highest_NQR_line_MHz": 0.307}, "Mo4": {"Vzz_1e21_V_per_m2": 0.22, "asymmetry": 0.63, "isotope": "95Mo", "quadrupole_coupling_size_MHz": 0.117, "highest_NQR_line_MHz": 0.033}, "Al": {"Vzz_1e21_V_per_m2": 0.1, "asymmetry": 0.02, "Vzz_axis": "at 90° to its shortest bond (to Mo)", "isotope": "27Al", "quadrupole_coupling_size_MHz": 0.361, "highest_NQR_line_MHz": 0.108}}}, "structure": {"cell": {"a": 12.917, "b": 4.376, "c": 6.787, "beta": 120.28}, "sites": [["V", "4i", 0.2694, 0, 0.362], ["Mo", "4i", 0.0924, 0, 0.4631], ["Mo", "4i", 0.1843, 0, 0.9094], ["Mo", "4i", 0.3588, 0, 0.8072], ["Mo", "4i", 0.4578, 0, 0.2674], ["Al", "2a", 0, 0, 0]], "relaxed_in": "r²SCAN", "starting_structure": "a calculated one from the Alexandria database"}, "ground_state": {"method": "r²SCAN", "program": "dft", "energy_above_hull_meV_per_atom": 67, "magnetic_order": "none"}, "notes_on_the_results": {"notes": ["By Löwdin's projections, Al's p orbital along the axis of Vzz holds 0.82 electrons, and the two across it 0.82 each on average. These counts move charge from anions to cations, so they compare only between sites with like neighbours, and to about 0.03 electron. In our tests an imbalance of under 0.2 electron followed the gradient poorly.", "At V, Mo1, Mo2, Mo3 and Mo4, a coarser mesh of k-points may change the gradient by up to a quarter, or by 0.04 × 10²¹ V/m² where it is small.", "Where the asymmetry is near 1, Vzz's sign and axis say little."]}, "run_times": {"this_property": ["r²SCAN single point with electric field gradients, 2 runs (11 atoms): 11 s (576 k-points) and 22 s (1,250 k-points) on 16 vCPUs (AMD EPYC).", "r²SCAN single point (11 atoms, 576 k-points): 17 s on 16 vCPUs (AMD EPYC).", "Together these used 13 vCPU-minutes."]}}